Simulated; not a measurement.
{"formula": "Sb4O4(SO4)(OH)2", "space_group": "Pca2_1", "property": "point defect", "of": {"defect": "N on O's site", "site": ["O", "4a", 0.1165, 0.4905, 0.5859]}, "method": {"name": "HSE06 supercell at one k-point, with the atoms held where r²SCAN left them after a search in PBEsol, and corrected for its size", "program": "VASP 6.6.1, with our DFT code for the band gap and the permittivities, and pydefect 0.10.1 for the correction"}, "notes": ["Only the nearest neighbours are listed, so longer bonds may be left out.", "The remaining notes are on the crystal's structure and ground state.", "The gap in r²SCAN is typically 20 to 30% too narrow, by our tests."], "caution": "Some of these results are doubtful; see the notes after them.", "values": {"host_band_gap_eV": 4.65, "stable_charges": null, "transition_levels": [{"charges": "+1/0", "above_valence_band_eV": 0.59, "below_conduction_band_eV": 4.06}, {"charges": "0/-1", "above_valence_band_eV": 0.84, "below_conduction_band_eV": 3.81}, {"charges": "-1/-3", "above_valence_band_eV": null, "below_conduction_band_eV": null}]}, "structure": {"cell": {"a": 5.803, "b": 11.308, "c": 15.024}, "sites": [["Sb", "4a", 0.0209, 0.1382, 0], ["Sb", "4a", 0.0529, 0.3586, 0.4839], ["Sb", "4a", 0.1032, 0.4124, 0.1586], ["Sb", "4a", 0.1545, 0.0928, 0.3188], ["O", "4a", 0.0383, 0.2916, 0.7703], ["O", "4a", 0.0717, 0.0104, 0.8844], ["O", "4a", 0.1165, 0.4905, 0.5859], ["O", "4a", 0.1543, 0.8879, 0.2201], ["O", "4a", 0.1477, 0.7515, 0.8176], ["O", "4a", 0.1847, 0.294, 0.0668], ["O", "4a", 0.2044, 0.1922, 0.428], ["O", "4a", 0.2233, 0.0369, 0.0714], ["O", "4a", 0.2193, 0.4475, 0.9134], ["O", "4a", 0.2268, 0.698, 0.6635], ["H", "4a", 0.1382, -0.0154, 0.111], ["H", "4a", 0.1408, 0.3976, 0.8702], ["S", "4a", 0.1818, 0.7623, 0.244]], "relaxed_in": "r²SCAN", "starting_structure": "a measured one from the Crystallography Open Database"}, "ground_state": {"method": "r²SCAN", "program": "our DFT code", "energy_above_hull_meV_per_atom": 0, "magnetic_order": "none"}, "notes_on_the_results": {"notes": ["Charges from +1 to −3 were calculated, in a supercell of 136 atoms whose images lie 11.6 Å apart. There, at one mean-value k-point, away from Γ, VASP relaxed 21 defect structures with PBEsol, and then, with r²SCAN, the best at each charge that the defect held. A relaxation stops, often at its first step in the second functional, once it is predicted to gain under 4 meV more in the first or 8 meV in the second, and that gain is counted. One that runs out of steps may have up to 50 meV left. The size correction (after Kumagai and Oba) uses a static permittivity of 13 to 26 by axis. Of three sites it is on the one that is lowest at a charge of −1, by 0.01 and 0.24 eV in PBEsol. Its other charges were started only there, and on another site its levels may differ. Of the ten sites that O has, only three were calculated.", "VASP then ran HSE06 on six of the defect's structures and on the perfect cell, with the atoms held. Those are the states that were stable in r²SCAN or might become so, and the hybrid hasn't tested any other charge. The valence-band top is the perfect cell's highest level, moved by r²SCAN's step from its k-point to the true top, and the gap of 4.6 eV is HSE06's by our DFT code. These values leave out spin–orbit coupling, which narrows the ground state's gap by 0.04 eV.", "The study in r²SCAN has these doubts. At a charge of −3, but for the move of the conduction-band bottom to HSE06's, electrons are bound hardly more deeply than in the perfect crystal, if at all, and may lie on the host. So that charge isn't counted. Whether a charge more negative than −1 is stable isn't known, since that turns on an energy that this method can't give. The hybrid ran only on its structures, so a level beside a charge of −3 isn't settled here either.", "As the Fermi level rises through the gap, the defect's charge seems to go from +1 to 0, then −1, then −3. (+1/0) lies 0.59 eV above the valence-band top and 4.06 eV below the conduction-band bottom. (0/−1) lies 0.84 eV above the valence-band top and 3.81 eV below the conduction-band bottom. (−1/−3) isn't settled, and came out 3.59 eV above the valence-band top and 1.06 eV below the conduction-band bottom. It takes more than one electron at once (negative U), and there the charge −2 lies 0.46 eV higher.", "Counting from the valence-band top, the study from r²SCAN's energies, in the same gap, has (+1/0) at 0.51 eV; (0/−1) at 0.95 eV; (−1/−3) at 3.52 eV. Not all of that study's levels are settled.", "At a charge of −1, it has 3 Sb at 2.00 to 2.08 Å, where O had 3 Sb at 2.01 to 2.17 Å. At a charge of 0, with one unpaired electron and 70% of the atoms' spin on one N and one Sb, it has 3 Sb at 2.06 to 2.16 Å, where O had 3 Sb at 2.01 to 2.17 Å. At a charge of −3, it has 3 Sb at 1.99 to 2.08 Å, where O had 3 Sb at 2.01 to 2.17 Å, and one O atom has moved 0.9 Å towards the defect's site. At a charge of +1, it has 3 Sb at 1.96 to 2.16 Å, where O had 3 Sb at 2.01 to 2.17 Å, and one H atom has moved 1.1 Å off its site.", "In the study in r²SCAN, the last hole at a charge of +1 is bound hardly more deeply, if at all, than one that traps itself in the perfect crystal, which gains 0.54 eV with its self-interaction avoided. So it may belong or pass to the host, and that charge may not be stable. HSE06 often makes so wide a gap too narrow, by a few tenths of an eV or, in the widest, by over 2 eV, so levels may lie further from one edge or both than is given, and one just inside the true gap may be missed."], "on_the_method": {"known_error": "Only two deep acceptors' levels were checked, which were 0.06 and 0.13 eV deeper than measured."}}, "run_times": {"this_property": ["Our DFT code, HSE06 single point (68 atoms, 6 k-points): 3.9 min on 32 vCPUs (AMD EPYC).", "Our DFT code, r²SCAN single point with band energies (68 atoms, 30 k-points, bands at 4 k-points): 46 s on 16 vCPUs (AMD EPYC).", "Our DFT code, r²SCAN DFPT Γ-point phonons, permittivity and Born charges with their ground state (68 atoms, 8 k-points, further k-points of its own for the field's response): 6.5 min on 16 vCPUs (AMD EPYC).", "pydefect, finite-size charge corrections, 36 runs: 2 to 6 s each on 4 vCPUs, summing to 1.9 min.", "Its runs, timed or not, include those on the perfect crystal, and the semilocal search for the defect's structures."]}}